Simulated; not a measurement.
{"formula": "Ga2AlSb3", "space_group": "I-4m2", "property": "piezoelectric response", "method": {"name": "r²SCAN+rVV10, from the Berry phases and stresses of strained cells, the Born charges and the vibrations at Γ, at 0 K, with the response to a field in r²SCAN", "program": "dft", "known_error": "In our tests of r²SCAN on three crystals like wurtzite, d₃₃ was 2 to 20% from the measured one, and a soft crystal's coefficients, or those whose electrons' and atoms' parts largely cancel, can be much further off."}, "notes": ["The coefficients are the independent ones of one domain, in Voigt's notation, with x along a and y in the plane of a and b. e is for a held strain, and d for a free crystal.", "The values leave out spin–orbit coupling.", "The remaining notes are on the crystal's structure and ground state.", "Without spin–orbit coupling, a narrow gap in r²SCAN+rVV10 of a compound of Sb, Te, Hg or Tl can be too wide as well as too narrow.", "With spin–orbit coupling a gap in r²SCAN+rVV10 is usually too narrow, so it needn't be nearer the real one than the gap without."], "caution": "Some of these results are doubtful; see the notes after them.", "structure": {"cell": {"a": 4.329, "c": 18.37}, "sites": [["Ga", "4e", 0, 0, 0.3328], ["Al", "2a", 0, 0, 0], ["Sb", "2c", 0, 0.5, 0.25], ["Sb", "4f", 0, 0.5, 0.584]], "relaxed_in": "r²SCAN+rVV10", "starting_structure": "a guess, made by putting other elements into another crystal's structure, and relaxing or resizing it with learned potentials"}, "values": {"largest_longitudinal_e_C_per_m2": 0.2, "largest_longitudinal_d_pC_per_N": 2.3, "largest_shear_d_pC_per_N": 4.0, "size_of_hydrostatic_d_pC_per_N": 0.0, "largest_longitudinal_g_mV_m_per_N": 17.9, "largest_thickness_coupling_k2_percent": 0.3, "largest_shear_thickness_coupling_k2_percent": 0.5, "largest_clamped_film_e31f_C_per_m2": 0.17, "largest_harvesting_figure_GPa": 0.2, "e_C_per_m2": {"e15": -0.17, "e31": -0.17}, "d_pC_per_N": {"d15": -4.0, "d31": -1.9}, "elastic_constants_GPa": {"C11": 108, "C12": 21.3, "C13": 40.7, "C33": 88.2, "C44": 42.8, "C66": 23.7}}, "ground_state": {"method": "r²SCAN+rVV10", "program": "dft", "energy_above_hull_meV_per_atom": 3, "magnetic_order": "none"}, "notes_on_the_results": {"notes": ["The longitudinal e is largest in size along (x, y, z) = (0.82, 0.00, 0.58), at −0.20 C/m². Of that, −0.70 comes from the electrons with the atoms held, and +0.50 from the atoms' shifts.", "A plate's most nearly longitudinal thickness vibration has a coupling k² of up to 0.3%, with the plate's normal along (x, y, z) = (0.82, 0.00, 0.58). Along it, the static permittivity with the cell held is 14.4, and the stiffness against stretching is 114 GPa. A shear thickness vibration's k² is up to 0.5%, with the normal along a. Its motion is along (x, y, z) = (0.00, 0.00, 1.00), with an e of 0.17 C/m² in size and a stiffness at zero field of 42.8 GPa. The static permittivity along that normal is 14.4.", "In a film that its substrate holds in the plane, the transverse coefficient e₃₁,f, which is the charge on its faces for a stretch in the plane, is up to 0.17 C/m² in size, with the film's normal along the lattice's [110]. With that normal, e₃₁,f is −0.17 C/m² for a stretch along (x, y, z) = (0.50, −0.50, 0.71), against +0.17 for one across that. Of the −0.17, −0.61 comes from the electrons with the atoms held, and +0.44 from the atoms' shifts, to which the vibration at 218 cm⁻¹ (61% Ga and 38% Sb, by kinetic energy) gives +0.22. The harvesting figure e₃₁,f²/ε is up to 0.2 GPa, with the normal along the lattice's [110], where the film's relative permittivity is 14.4.", "In size, the largest longitudinal d is 2.3 pC/N, along (x, y, z) = (0.82, 0.00, 0.58). The largest voltage coefficient g of a plate with electrodes on its faces, which is d over the free crystal's permittivity, both along its normal, is 17.9 mV m/N, along (x, y, z) = (0.82, 0.00, 0.58). The largest shear coefficient of any cut is 4.0 pC/N in size, with the field along a, and the shear in a plane that contains the field. The crystal isn't polar, so an equal pressure on all sides gives no polarisation.", "The electrons' and the atoms' parts largely cancel, so e and the figures that follow from it are rough."]}, "run_times": {"this_property": ["r²SCAN+rVV10 finite-difference Γ-point phonons with their ground state (6 atoms, 147 k-points): 28 s on 16 vCPUs (AMD EPYC).", "r²SCAN DFPT permittivity and Born charges with their ground state (6 atoms, 147 k-points, 1,176-point k-mesh for the density and further k-points of its own for the field's response): 60 s on 16 vCPUs (AMD EPYC).", "r²SCAN+rVV10 single point with Berry-phase polarisation, 5 runs (6 atoms, 11×11×11 k-mesh): 28 to 54 s each on 16 vCPUs (AMD EPYC), summing to 3.6 min.", "Together these used 81 vCPU-minutes."]}}